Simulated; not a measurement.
{"formula": "WS2", "space_group": "P-6m2", "property": "point defect", "of": {"defect": "interstitial S"}, "method": {"name": "r²SCAN+rVV10 supercell at one k-point, searched from several starting structures in PBEsol, corrected for its size, and set against HSE06's band edges", "program": "VASP 6.6.1, with our DFT code for the band edges and the permittivity, and pydefect 0.10.1 for the correction"}, "notes": ["Charges from 0 to −2 were calculated, in a supercell of 81 atoms whose images lie 9.5 Å apart. There, at one mean-value k-point, away from Γ, VASP relaxed eleven defect structures with PBEsol, and then, with r²SCAN+rVV10, the best at each charge that the defect held. A relaxation stops, often at its first step in the second functional, once it is predicted to gain under 4 meV more in the first or 8 meV in the second, and that gain is counted. One that runs out of steps may have up to 50 meV left. The size correction (after Kumagai and Oba) uses a static permittivity of 4.8 to 12.9 by axis.", "The remaining notes are on the crystal's structure and ground state.", "The gap in r²SCAN+rVV10 is typically 20 to 30% too narrow, by our tests."], "caution": "Some of these results are doubtful; see the notes after them.", "structure": {"cell": {"a": 3.169, "c": 19.319}, "sites": [["W", "1a", 0, 0, 0], ["W", "2h", "1/3", "2/3", 0.3233], ["S", "2g", 0, 0, 0.2424], ["S", "2g", 0, 0, 0.4042], ["S", "2h", "1/3", "2/3", 0.0809]], "relaxed_in": "r²SCAN+rVV10", "starting_structure": "a calculated one from the Alexandria database"}, "values": {"host_band_gap_eV": 1.68, "stable_charges": [0, -2], "further_charges_may_be_stable": true, "transition_levels": [{"charges": "0/-2", "above_valence_band_eV": 1.48, "below_conduction_band_eV": 0.21}], "formation_energy_with_fermi_level_at_valence_band_top_eV": {"0": 1.81, "-1": 4.02, "-2": 4.76}, "formation_energy_with_fermi_level_in_mid_gap_eV": 1.81, "growth_for_these_energies": {"favours_the_defect": "most", "chemical_potentials_from_elements_at_0_K_eV": {"S": 0.0}, "in_equilibrium_with": ["elemental S"]}, "opposite_growth": {"chemical_potentials_from_elements_at_0_K_eV": {"S": -1.36}, "in_equilibrium_with": ["elemental W"], "adds_to_formation_energy_eV": 1.36}}, "ground_state": {"method": "r²SCAN+rVV10", "program": "our DFT code", "energy_above_hull_meV_per_atom": 8, "magnetic_order": "none"}, "notes_on_the_results": {"notes": ["Aligned by the mean electrostatic potential, HSE06's valence-band top lies 0.23 eV below r²SCAN+rVV10's, and its conduction-band bottom 0.21 eV above r²SCAN+rVV10's, whose gap is 1.24 eV with the supercell's settings. These values leave out spin–orbit coupling, which narrows the ground state's gap by 0.07 eV. Unless it is said below, a deep level stays put while those edges move, so its depth changes by that edge's shift.", "The level (0/−2) takes more than one electron at once (negative U), and there the charge −1 lies 0.73 eV higher.", "At a charge of −2, it has 6 S at 2.70 Å. At a charge of 0, it has 2 S at 2.13 to 2.18 Å.", "At a charge of 0 at least one starting structure didn't settle, or rearranged the whole cell, and is left out. No run was made at a positive charge, since the search stops where PBEsol shows no level of the defect's own for more holes, so such a state isn't ruled out. That near the conduction-band bottom, and at so high a charge, (0/−2) may not lie in the gap at all, given the error of the correction for the cell's size. Not every starting structure settled in the search for a distortion that traps a hole at a charge of −2, so a lower state at a charge of −1 may have been missed.", "The level (0/−2) lies inside r²SCAN's own conduction band, and would leave the gap if it moved with that edge to HSE06's. Only its likeliest places were calculated, so a lower one may have been missed. Only the nearest neighbours are listed, so longer bonds may be left out.", "The remaining notes are on the crystal's structure and ground state.", "The crystal lies 8 meV per atom above another structure of this formula, a measured one (COD 9012191) in space group P6_3/mmc."], "on_the_method": {"known_error": "This sort of defect wasn't checked systematically, but donors' levels deeper than 0.1 eV were 0.4 eV from measured ones on average, and anion vacancies' 0.6 eV; formation energies were 0.5 eV off for Schottky and Frenkel pairs, nearly all in halides, and a like calculation of neutral oxygen vacancies was 0.8 eV off."}}, "run_times": {"this_property": ["Our DFT code, r²SCAN single point, 2 runs (9 atoms): 6 s (98 k-points) and 12 s (288 k-points) on 4 vCPUs (AMD EPYC).", "Our DFT code, r²SCAN single point with band energies, 3 runs (9 atoms, 98 k-points): from 6 s (bands at 8 k-points) to 14 s (bands at 67 k-points) on 4 vCPUs (AMD EPYC), summing to 29 s.", "Our DFT code, HSE06 single point with band energies (9 atoms, 162 k-points, bands at 2 k-points): 59 s on 16 vCPUs (Intel Xeon).", "Our DFT code, r²SCAN single point with band energies (9 atoms, 162 k-points, bands at 4 k-points): 9 s on 4 vCPUs (Intel Xeon).", "Our DFT code, r²SCAN DFPT Γ-point phonons, permittivity and Born charges with their ground state (9 atoms, 162 k-points, further k-points of its own for the field's response): 32 s on 16 vCPUs (Intel Xeon).", "pydefect, finite-size charge corrections, 20 runs: 2 to 10 s each on 4 vCPUs (Intel Xeon), summing to 89 s.", "Its runs, timed or not, include those on the perfect crystal, and any on an element, but not those behind its hull of competing phases."]}}